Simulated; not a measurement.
{"material": "amorphous Sb₂₅Se₇₅", "family": "chalcogenide glasses", "design": {"Ge": 0, "As": 0, "Sb": 25, "Si": 0, "Ga": 0, "chalcogens": {"Se": 100}}, "nominal_atomic_percent": {"Sb": 25, "Se": 75.0}, "method": "Two learned potentials were used, both NEPs fitted to r²SCAN-D3. The second is the first, fitted further with 1,739 structures of Sb with S, Se or Te. The first cooled 16 melts of about 400 atoms from 1400 K at 0.5 K/ps in LAMMPS. The second cooled 16 melts of about 400 atoms from 1400 K at 0.5 K/ps in LAMMPS. The melts were cooled under 0.1 GPa, which was then released. The density and the number density are the first potential's, at 300 K, over the 16 of its glasses that stayed amorphous. The neighbours are the second's, at 300 K, over the 16 of its own that stayed amorphous, and its density is given apart, as that hasn't been compared with measurements. The mean coordination counts an atom's neighbours, which lie within 1.18 times the sum of the covalent radii. The neighbours are counted in the same way. The rest are means over small cells of about 80 atoms, which the second potential quenched faster, at its own density. r²SCAN-D3 in the DFT code relaxed the atoms without spin, with the volume held, and HSE06 was run on the result. A gap lies between a cell's highest filled and lowest empty levels at Γ. The gap without tail states leaves about four orbitals per hundred atoms out of each band. The formation energy is from the elements' crystals, with no correction. The quench is many orders of magnitude faster than any real melt's, and the glass has no hydrogen or pores, so a deposited film may be denser or lighter. This composition may crystallise or unmix when it is really melted. The potentials' structures are approximate, which can leave the gaps a little too narrow, and the second's haven't been compared with measurements. No glass with Sb and without Ge was compared with measurements. In such selenides the first potential has given Sb four Se at 2.72 Å, where measured Ge–Ga–Sb–Se glasses have three at 2.58 Å, so its network, and with it the density, may be an artefact.", "check_against_measurements": {"summary": "This method's density was compared with 44 bulk chalcogenide glasses. It was 5% low on average and 12% low at worst, and a change between any two was off by 4.4% (root mean square). Between like glasses of one series it did no better than keeping the volume of an atom constant. The error follows the composition, for a reason that is unchecked. Ge–As–Se glasses with at most 25% Ge and at least 60% Se were 6 to 10% too light and GeS₂ 12%, while selenides with 33 to 40% Ge were within 2%, glasses with Ga within about 3%, and tellurides 0 to 5% too light. The number density is the same quantity over the known mean mass, so it has the same errors. No deposited film was compared, and nor was any gap, formation energy or coordination number.", "properties": {"density": {"bar": "met", "least_change_taken_as_resolved": "13%"}, "number density": {"bar": "met", "least_change_taken_as_resolved": "13%"}}}, "density_g_per_cm3": {"mean": 4.965, "standard_error": 0.011}, "atoms_per_nm3": {"mean": 33.343, "standard_error": 0.074}, "mean_coordination": {"mean": 2.347, "standard_error": 0.004}, "formation_energy_ev_per_atom": null, "r2scan_gap_ev": null, "r2scan_gap_without_tail_states_ev": {"mean": 1.491, "standard_error": 0.047}, "hse06_gap_ev": null, "hse06_gap_without_tail_states_ev": {"mean": 1.957, "standard_error": 0.059}, "each_glass_density_g_per_cm3": [4.947, 4.955, 4.965, 5.01, 4.946, 4.912, 4.975, 4.945, 4.985, 4.997, 5.004, 4.975, 4.955, 4.995, 4.842, 5.028], "neighbours": {"Sb": {"Se": {"number": 3.225, "distance_angstrom": 2.68}}, "Se": {"Sb": {"number": 1.075, "distance_angstrom": 2.68}, "Se": {"number": 0.979, "distance_angstrom": 2.36}}}, "small_cells": {"asked": 6, "relaxed": 6, "with_hse06": 6, "whose_relaxation_ended_early": 0, "with_crystalline_order": 0}, "second_potentials_density_g_per_cm3": {"mean": 4.8, "standard_error": 0.007}, "notes_on_the_results": {"why_null": "Values of r2scan_gap_ev and hse06_gap_ev that aren't known to be sound are left out. Values of formation_energy_ev_per_atom that aren't known to be sound are left out."}, "run_times": ["the first learned potential's quench at 0.5 K/ps in LAMMPS, 4 melts to a run, 4 runs (400 atoms): 5,513 to 5,939 s each on 4 vCPUs (AMD EPYC).", "the second learned potential's quench at 0.5 K/ps in LAMMPS, 16 melts to a run: 7,850 s on 16 vCPUs (AMD EPYC).", "the second learned potential's quench of small cells in LAMMPS, 6 cells to a run: 116 s on 8 vCPUs (AMD EPYC).", "r²SCAN-D3 relaxation of the atoms in the DFT code, 6 cells to a run: 620 s on 16 vCPUs (Intel Xeon).", "HSE06 single point, 6 cells to a run: 194 s on 16 vCPUs (Intel Xeon).", "r²SCAN-D3 single point, 6 cells to a run: 44 s on 16 vCPUs (Intel Xeon)."]}